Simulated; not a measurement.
{"formula": "LaMg2CrN4", "space_group": "Pmn2_1", "property": "orbital make-up of the electronic states", "method": {"name": "r²SCAN, with Löwdin's projections of the states", "program": "our DFT code", "known_error": "In our tests on 61 crystals, our DFT code and VASP agreed within 0.05 eV on a centre and 1 point on a share nine times in ten, but another choice of orbitals often changes a share by 10 to 60% of itself, and typically moves a centre by 0.1 eV, or by 0.3 for an early metal's d and 0.7 for a metal's p."}, "notes": ["Our DFT code projects the states on free atoms' orbitals, made orthogonal by Löwdin's method, and our own script averages over energy, so counts and shares are approximate.", "A shell's centre is the mean energy of the middle 80% of its filled states, over all its element's atoms, and its marks are the means around their 10% and 90% points. Its count includes its share of the bonds, so a formally empty shell has one too.", "What a shell has below the lowest energy that is counted, as in the 2s bands of N, O and F, is left out, so its count can be short.", "Energies are from the valence-band top, and states are counted down to −12 eV. A shell may have gaps between its marks, so its centre is a mean and needn't be a level. Weight in a distant band can pull a mark far out, and the centre too.", "The shares of the highest filled and the lowest empty state are means over any states that are degenerate with them. Those within 0.3 eV can differ, since a flatter band nearby can outweigh that state.", "The rest of the states lies in shells that aren't named, such as most elements' outer s, or in no orbital, as between the atoms. Most metals' empty p shells aren't projected on, so their neighbours' counts and shares take in part of that weight.", "The d shell of La is wide enough to take in part of the neighbours' states, so its weight in the filled states can be too high.", "The f shell of La is empty in the free atom, so its count is mixed in from other states, and its weight in the filled states depends much on the projection.", "The remaining notes are on the crystal's structure and ground state.", "r²SCAN can choose the wrong magnetic order, or give one to a crystal that really has none."], "caution": "The crystal's structure or ground state is in some doubt; see the notes after the results.", "values": {"filled_shells": {"La 5d": {"electrons_per_atom": 1.5, "centre_eV": -3.89, "lower_mark_eV": -5.4, "upper_mark_eV": -2.0}, "La 4f": {"electrons_per_atom": 0.2, "centre_eV": -3.02, "lower_mark_eV": -4.7, "upper_mark_eV": -1.3}, "Cr 3d": {"electrons_per_atom": 4.2, "centre_eV": -4.18, "lower_mark_eV": -5.5, "upper_mark_eV": -1.1}, "N 2p": {"electrons_per_atom": 4.3, "centre_eV": -3.61, "lower_mark_eV": -5.2, "upper_mark_eV": -2.0}}, "shares_within_0.3_eV_of_the_valence_band_top_percent": {"Cr 3d": 51, "N 2p": 34, "La 5d": 5, "La 4f": 2, "the rest": 8}, "shares_within_0.3_eV_of_the_conduction_band_bottom_percent": {"Cr 3d": 52, "N 2p": 27, "La 5d": 8, "La 4f": 2, "the rest": 11}, "shares_of_the_highest_filled_state_percent": {"Cr 3d": 50, "N 2p": 38, "La 5d": 3, "La 4f": 3, "the rest": 7}, "shares_of_the_lowest_empty_state_percent": {"Cr 3d": 53, "N 2p": 23, "La 5d": 8, "La 4f": 1, "the rest": 14}, "other_spins_edge_below_the_valence_band_top_eV": 1.58, "other_spins_edge_above_the_conduction_band_bottom_eV": 0.79, "top_and_bottom_have_opposite_spins": false}, "structure": {"cell": {"a": 7.091, "b": 5.782, "c": 5.413}, "sites": [["La", "2a", 0, 0.1503, 0], ["Mg", "4b", 0.2448, 0.3374, 0.4846], ["Cr", "2a", 0, 0.805, 0.4766], ["N", "2a", 0, 0.1183, 0.5187], ["N", "2a", 0, 0.766, 0.1504], ["N", "4b", 0.2047, 0.6733, 0.6063]], "relaxed_in": "r²SCAN", "starting_structure": "a calculated one from the Alexandria database"}, "ground_state": {"method": "r²SCAN", "program": "our DFT code", "energy_above_hull_meV_per_atom": 80, "magnetic_order": "ferromagnetic"}, "notes_on_the_results": {"notes": ["The remaining notes are on the crystal's structure and ground state.", "Calculated moments can open a gap as narrow as this crystal's in one that is really a metal, as r²SCAN's do in TaSe₂, though a real gap may also be wider."]}, "run_times": {"this_property": ["Our DFT code, r²SCAN single point with density of states (16 atoms, 120 k-points, 800-point k-mesh for the density of states, spin-polarised): 72 s on 16 vCPUs (AMD EPYC)."]}}